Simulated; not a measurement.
{"formula": "La2ScAu3Ge4", "space_group": "P-4m2", "property": "electric field gradients and quadrupole couplings", "method": {"name": "r²SCAN", "program": "dft", "known_error": "These runs use's own PAW data, which differ from the ground state's."}, "notes": ["The gradients are for atoms at rest. Vzz is the tensor's principal value of largest size. A coupling is the size of eQVzz/h, for the isotope's tabulated quadrupole moment Q (Stone, IAEA, INDC(NDS)-0833, 2021). A site's number counts its element's sites in the structure's order.", "Spin–orbit coupling is left out, which can move the gradients at and beside Au. In our tests it moved some heavy elements' by next to nothing, and Bi's in Bi₂Se₃ by over half."], "caution": "Some of these results are doubtful; see the notes after them.", "values": {"sites": {"La": {"Vzz_1e21_V_per_m2": 5.13, "asymmetry": 0.76, "isotope": "139La", "quadrupole_coupling_size_MHz": 25.6, "highest_NQR_line_MHz": 5.14}, "Sc": {"Vzz_1e21_V_per_m2": -1.0, "asymmetry": 0.0, "isotope": "45Sc", "quadrupole_coupling_size_MHz": 5.31, "highest_NQR_line_MHz": 1.14}, "Au1": {"Vzz_1e21_V_per_m2": 6.83, "asymmetry": 0.0, "Vzz_axis": "along c", "isotope": "197Au", "quadrupole_coupling_size_MHz": 90.3, "highest_NQR_line_MHz": 45.2}, "Au2": {"Vzz_1e21_V_per_m2": 1.16, "asymmetry": 0.37, "Vzz_axis": "at right angles to c", "isotope": "197Au", "quadrupole_coupling_size_MHz": 15.4, "highest_NQR_line_MHz": 7.87}, "Ge1": {"Vzz_1e21_V_per_m2": -8.12, "asymmetry": 0.0, "isotope": "73Ge", "quadrupole_coupling_size_MHz": 38.5, "highest_NQR_line_MHz": 6.41}, "Ge2": {"Vzz_1e21_V_per_m2": -10.4, "asymmetry": 0.0, "isotope": "73Ge", "quadrupole_coupling_size_MHz": 49.2, "highest_NQR_line_MHz": 8.21}, "Ge3": {"Vzz_1e21_V_per_m2": -12.4, "asymmetry": 0.27, "isotope": "73Ge", "quadrupole_coupling_size_MHz": 58.7, "highest_NQR_line_MHz": 9.73}}}, "structure": {"cell": {"a": 4.434, "c": 10.987}, "sites": [["La", "2g", 0, 0.5, 0.2633], ["Sc", "1a", 0, 0, 0], ["Au", "1b", 0.5, 0.5, 0], ["Au", "2g", 0, 0.5, 0.6252], ["Ge", "1c", 0.5, 0.5, 0.5], ["Ge", "1d", 0, 0, 0.5], ["Ge", "2g", 0, 0.5, 0.8573]], "relaxed_in": "r²SCAN", "starting_structure": "a calculated one from the Alexandria database"}, "ground_state": {"method": "r²SCAN", "program": "dft", "energy_above_hull_meV_per_atom": 75, "magnetic_order": "none"}, "notes_on_the_results": {"notes": ["By Löwdin's projections in the DFT code, Au1's d orbitals hold 9.58 electrons, and dxy + dx²−y² − (dxz + dyz)/2 − dz² is −0.01, with z along the axis of Vzz; Au2's d orbitals hold 9.52 electrons, and dxy + dx²−y² − (dxz + dyz)/2 − dz² is −0.01, with z along the axis of Vzz. These counts move charge from anions to cations, so they compare only between sites with like neighbours, and to about 0.03 electron. A positive imbalance makes Vzz more positive, but uneven p orbitals, which aren't counted, often outweigh it.", "The gradient at Au1 and Au2 is less sure than the known error says. Those of linear gold(I) were 11 to 38% too small, and those of square-planar gold(III) up to 1.9 mm/s off, most of all where the measured one is near zero.", "At La, Sc, Ge1, Ge2 and Ge3, a coarser mesh of k-points may change the gradient by up to a quarter, or by 0.04 × 10²¹ V/m² where it is small."]}, "run_times": {"this_property": ["r²SCAN single point with electric field gradients (10 atoms, 1,960 k-points): 98 s on 4 vCPUs (Intel Xeon).", "r²SCAN single point with electric field gradients on a coarser k-mesh as a check (10 atoms, 784 k-points): 63 s on 4 vCPUs (Intel Xeon).", "r²SCAN single point (10 atoms, 384 k-points): 45 s on 4 vCPUs (AMD EPYC).", "Together these used 14 vCPU-minutes."]}}